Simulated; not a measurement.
{"formula": "Co14NiPd", "space_group": "Amm2", "property": "electric field gradients and quadrupole couplings", "method": {"name": "r²SCAN", "program": "our DFT code", "known_error": "In our tests on 74 crystals, none a known magnet or with a U, 83 quadrupole couplings lay typically 10% from the measured ones, but small ones can be far off, and in four salts with nearly degenerate d orbitals Fe's Mössbauer splittings were mostly 1.6 to 3 times too large."}, "notes": ["The gradients are for atoms at rest. Vzz is the tensor's principal value of largest size. A coupling is the size of eQVzz/h, for the isotope's tabulated quadrupole moment Q (Stone, IAEA, INDC(NDS)-0833, 2021). A site's number counts its element's sites in the structure's order.", "The gradient at Pd is what is left of large parts that cancel. In our repeats of gradients over 0.3 × 10²¹ V/m² that passed our other checks, our DFT code's and VASP's sizes differed by over a quarter at 3 of 36 sites of Pd and 12 of 55 of Pt.", "The gradient at Ni is less sure than the known error says. In our repeats of gradients over 0.3 × 10²¹ V/m² that passed our other checks, our DFT code's and VASP's sizes differed by over a quarter at 17 of 48 sites of Ni and 12 of 44 of Ir, against 4% of all others.", "The gradients are those of the magnetic state, whose order, uneven filling of the orbitals or slight distortion can give a site a gradient or an asymmetry that the structure's symmetry forbids. Where it makes a site's atoms differ, the largest is given. An NQR line leaves out the hyperfine field of that order, which would split it.", "The remaining notes are on the crystal's structure and ground state.", "r²SCAN puts the magnetic metals Cr, Fe and Co too low in energy beside many of their compounds, so one that has been made can seem unstable, most of all where that element is among its competing phases.", "r²SCAN can give a metal moments that are too large, or that the real one lacks, and can choose the wrong order."], "caution": "Some of these results are doubtful; see the notes after them.", "values": {"sites": {"Co1": {"Vzz_1e21_V_per_m2": -1.32, "asymmetry": 0.07, "Vzz_axis": "along a", "isotope": "59Co", "quadrupole_coupling_size_MHz": 13.4, "highest_NQR_line_MHz": 2.86}, "Co2": {"Vzz_1e21_V_per_m2": -1.28, "asymmetry": 0.17, "Vzz_axis": "along a", "isotope": "59Co", "quadrupole_coupling_size_MHz": 13.0, "highest_NQR_line_MHz": 2.78}, "Co3": {"Vzz_1e21_V_per_m2": -0.89, "asymmetry": 0.57, "Vzz_axis": "along b (towards a neighbouring Co)", "isotope": "59Co", "quadrupole_coupling_size_MHz": 9.06, "highest_NQR_line_MHz": 1.88}, "Co4": {"Vzz_1e21_V_per_m2": -1.02, "asymmetry": 0.75, "Vzz_axis": "along b (towards a neighbouring Co)", "isotope": "59Co", "quadrupole_coupling_size_MHz": 10.4, "highest_NQR_line_MHz": 2.09}, "Co5": {"Vzz_1e21_V_per_m2": -0.47, "asymmetry": 0.86, "Vzz_axis": "along a", "isotope": "59Co", "quadrupole_coupling_size_MHz": 4.77, "highest_NQR_line_MHz": 0.941}, "Co6": {"Vzz_1e21_V_per_m2": -2.31, "asymmetry": 0.46, "Vzz_axis": "along a", "isotope": "59Co", "quadrupole_coupling_size_MHz": 23.5, "highest_NQR_line_MHz": 4.91}, "Co7": {"Vzz_1e21_V_per_m2": -1.16, "asymmetry": 0.44, "Vzz_axis": "at 67° to its shortest bond (to Co)", "isotope": "59Co", "quadrupole_coupling_size_MHz": 11.8, "highest_NQR_line_MHz": 2.48}, "Ni": {"Vzz_1e21_V_per_m2": 0.84, "asymmetry": 0.35, "isotope": "61Ni", "quadrupole_coupling_size_MHz": 3.28, "highest_NQR_line_MHz": 1.67}, "Pd": {"Vzz_1e21_V_per_m2": 1.43, "asymmetry": 0.22, "isotope": "105Pd", "quadrupole_coupling_size_MHz": 22.9, "highest_NQR_line_MHz": 6.8}}}, "structure": {"cell": {"a": 8.1, "b": 4.97, "c": 8.706}, "sites": [["Co", "2a", 0, 0, 0.002], ["Co", "2a", 0, 0, 0.5], ["Co", "4c", 0.243, 0, 0.6668], ["Co", "4c", 0.2506, 0, 0.1653], ["Co", "4d", 0, 0.2479, 0.2493], ["Co", "4e", 0.5, 0.2483, 0.7515], ["Co", "8f", 0.2446, 0.246, 0.9135], ["Ni", "2b", 0.5, 0, 0.9991], ["Pd", "2b", 0.5, 0, 0.5005]], "relaxed_in": "r²SCAN", "starting_structure": "a calculated one from the Alexandria database"}, "ground_state": {"method": "r²SCAN", "program": "our DFT code", "energy_above_hull_meV_per_atom": 47, "magnetic_order": "ferromagnetic"}, "notes_on_the_results": {"notes": ["At Co1, a coarser mesh of k-points changes the gradient by 6%.", "At Co2, a coarser mesh of k-points changes the gradient by 5%.", "At Co5, a coarser mesh of k-points changes the gradient by 19%.", "By Löwdin's projections, Co1's d orbitals hold 7.77 electrons, and dxy + dx²−y² − (dxz + dyz)/2 − dz² is −0.02, with z along the axis of Vzz; Co2's d orbitals hold 7.78 electrons, and dxy + dx²−y² − (dxz + dyz)/2 − dz² is −0.03, with z along the axis of Vzz; Co6's d orbitals hold 7.76 electrons, and dxy + dx²−y² − (dxz + dyz)/2 − dz² is −0.08, with z along the axis of Vzz. These counts move charge from anions to cations, so they compare only between sites with like neighbours, and to about 0.03 electron. A positive imbalance makes Vzz more positive, but uneven p orbitals, which aren't counted, often outweigh it.", "At Ni and Pd, a coarser mesh of k-points may change the gradient by up to a quarter, or by 0.04 × 10²¹ V/m² where it is small.", "Where the asymmetry is near 1, Vzz's sign and axis say little."]}, "run_times": {"this_property": ["Our DFT code, r²SCAN single point with electric field gradients, 2 runs (16 atoms, spin-polarised): 3.2 min (480 k-points) and 7.0 min (1,080 k-points) on 16 vCPUs (Intel Xeon).", "Our DFT code, r²SCAN single point (16 atoms, 1,296 k-points, spin-polarised): 7.6 min on 16 vCPUs (Intel Xeon).", "Together these used 4.7 vCPU-hours."]}}